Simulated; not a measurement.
{"material": "amorphous Ge₃₄As₂₀Se₄₆", "family": "infrared chalcogenide glasses", "design": {"base": "Se", "second": "As", "second_percent": 20, "third": "Ge", "third_percent": 34, "fourth": null, "fourth_percent": 0}, "nominal_atomic_percent": {"As": 20.0, "Ge": 34.0, "Se": 46.0}, "method": "A learned potential (a NEP) cooled 6 melts of about 100 atoms (starting temperature 1200 K) at 0.7 K/ps, under 0.3 GPa, and another, PET-MAD, annealed them. r²SCAN+rVV10 then relaxed each glass's atoms and volume at 0 K. The melts were cooled under a load, which was chosen to bring six trial glasses near their measured densities. So fast a quench leaves more disorder than a real glass has, and the composition may really crystallise or unmix. VASP then calculated the cells in r²SCAN+rVV10 at one k-point, without spin. A cell counts as relaxed if no force is over 0.15 eV/Å. A learned potential proposes how the ions follow a strain or a field, and directions in which it slides are pinned. That can leave one cell's modulus a fifth too high. The moduli are Voigt's averages, an upper bound. Neighbours are counted within 0.4 Å of the sum of their covalent radii but not across four-membered rings, and their means are over the atoms. The mean bond length averages each kind of bond's median. The formation energy is from the elements' crystals and molecules, whose runs had their own cutoff and k-meshes, with no correction. The electrons' responses are plain r²SCAN's. The spectrum is of independent electrons on a finer mesh, with the empty bands raised by HSE06's shift. Tauc's line is fitted where α is 100,000 to 400,000 per cm. The index is at 1550 nm, from that spectrum alone. The index leaves out the defects' absorption, below the Tauc gap or under 0.25 eV in r²SCAN. A nearly gapless cell's index can be a fifth from the others'.", "check_against_measurements": {"summary": "Against measurements on chalcogenide films and glasses, this method's mean error, and its root-mean-square error in a change, were: density 3% low and 4% (32 cases, and 1 with no value); Young's modulus 14% low and 20% (32 cases); index 7% high and 11% (18 cases); dielectric constant κ 4% high and 24% (8 cases, and 2 with no value); Tauc gap 22% low and 29% (27 cases). Over amorphous materials of all sorts, they were 1% high and 2% for 50 bond lengths, and 1% high and 13% for 53 coordination numbers. Between like materials the Tauc gap did no better than predicting no change. There were too few cases to judge dielectric constant κ. No formation energy or thermal conductivity was compared.", "properties": {"density": {"bar": "met", "least_change_taken_as_resolved": "10%"}, "Young's modulus": {"bar": "missed, with an error in a change of 20%, against a bar of 13% and 44% for predicting no change", "least_change_taken_as_resolved": "22%"}, "refractive index": {"bar": "missed, with an error in a change of 11%, against a bar of 3.5% and 22% for predicting no change", "least_change_taken_as_resolved": "13%"}, "mean bond length": {"bar": "missed, with an error in a change of 2.7% among films, against a bar of 2% and 22% for predicting no change", "least_change_taken_as_resolved": "4%"}, "mean coordination number": {"bar": "missed, with an error in a change of 13% (15% among films), against a bar of 10% and 69% for predicting no change", "least_change_taken_as_resolved": "17%"}}, "failed": {"Tauc gap, between like materials": "an error in a change of 29%, against a bar of 9% and 24% for predicting no change"}}, "remarks": ["Tauc's line is fitted to the cells' mean r²SCAN spectrum of independent electrons, raised by that much, where α is 100,000 to 400,000 cm⁻¹."], "density_g_per_cm3": {"mean": 4.569, "standard_error": 0.024, "cells": 6}, "youngs_modulus_gpa": {"mean": 26.208, "standard_error": 0.843, "cells": 6}, "refractive_index": {"mean": 3.129, "standard_error": 0.045, "cells": 4}, "static_dielectric_constant": {"mean": 13.545, "standard_error": 0.534, "cells": 4}, "tauc_gap_ev": {"mean": 1.08, "standard_error": 0.1, "cells": 4}, "mean_coordination": {"mean": 2.867, "standard_error": 0.01, "cells": 6}, "mean_bond_length_angstrom": {"mean": 2.431, "standard_error": 0.003, "cells": 6}, "formation_energy_ev_per_atom": {"mean": -0.103, "standard_error": 0.005, "cells": 6}, "reuss_lower_bound_on_youngs_modulus_gpa": 23.791, "neighbours": {"As": {"As": {"number": 1.183, "median_distance_angstrom": 2.489}, "Ge": {"number": 1.3, "median_distance_angstrom": 2.482}, "Se": {"number": 0.558, "median_distance_angstrom": 2.416}}, "Ge": {"As": {"number": 0.765, "median_distance_angstrom": 2.482}, "Ge": {"number": 0.373, "median_distance_angstrom": 2.484}, "Se": {"number": 2.588, "median_distance_angstrom": 2.406}}, "Se": {"As": {"number": 0.243, "median_distance_angstrom": 2.416}, "Ge": {"number": 1.913, "median_distance_angstrom": 2.406}}}, "spectrum": {"note": "Near and below the gap it includes the defect states that so fast a quench leaves.", "photon_energy_ev": [0.1, 0.6, 1.1, 1.6, 2.1, 2.6, 3.1, 3.6, 4.1], "epsilon_2": [0.0, 0.0, 0.466, 2.156, 4.627, 6.484, 8.179, 9.398, 10.276]}, "notes_on_the_results": {"remarks": ["HSE06's highest filled and lowest empty levels at Γ, which may be a defect's, lie 0.96, 1.26, 1.01, 1.10 eV apart in the cells. It puts the six levels on each side of the gap 0.42 eV further apart, on average, than r²SCAN does.", "The cells' own indices are 3.208, 3.053, 3.204, 3.049, and those cells' mean density is 4.589 g/cm³."]}, "run_times": ["melt and quench on a learned NEP in LAMMPS, and an anneal on PET-MAD-S 1.6, 6 runs (100 atoms): 1,429 to 3,003 s each on 4 vCPUs (AMD EPYC).", "r²SCAN+rVV10 relaxation in VASP, 6 runs (100 atoms): 428 to 1,468 s each on 16 vCPUs (AMD EPYC, Intel Xeon).", "r²SCAN response to a field in VASP, 4 runs (100 atoms): 1,481 to 2,895 s each on 16 vCPUs (AMD EPYC, Intel Xeon).", "r²SCAN+rVV10 force constants in VASP, 4 runs (100 atoms): 686 to 835 s each on 16 vCPUs (AMD EPYC, Intel Xeon).", "r²SCAN+rVV10 elastic constants in VASP, 6 runs (100 atoms): 632 to 1,692 s each on 16 vCPUs (AMD EPYC, Intel Xeon).", "HSE06 levels in VASP, 4 runs (100 atoms): 147 to 318 s each on 16 vCPUs (AMD EPYC).", "r²SCAN optical spectrum in VASP, 4 runs (100 atoms): 498 to 834 s each on 16 vCPUs (AMD EPYC, Intel Xeon)."]}